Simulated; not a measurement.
{"material": "ZrO2 with Nd on 18.8% of the cation sites and compensating vacancies on 4.69% of the O sites, stress-free", "series": ["ZrO2 with 6 X on cation sites and 3 anion vacancies, in a cell of 32 formula units, stress-free: the element X changes", "Fluorite oxides with 6 Nd on cation sites and 3 anion vacancies, in a cell of 32 formula units, stress-free: the host changes", "ZrO2 with 2n Nd on cation sites and n anion vacancies, in a cell of 32 formula units, stress-free: the number n changes"], "method": "Plane-wave PAW DFT in our DFT code, with static nuclei, in a neutral periodic cell of 32 formula units, Zr26Nd6O61. Structures were searched with the learned potential PET-MAD, which also proposed the steps, and relaxed on r²SCAN+rVV10's forces at the k-point (¼, ¼, ¼). Values in r²SCAN, PBEsol and LDA are each relaxed again in that functional, on its own lattice, and HSE06's are single points on the r²SCAN+rVV10 structures. Energies, gaps and charges are taken on four k-points that include Γ, after a search for lower electronic states, which also tries spin in the main method, and in the others if the gap is narrow. A gap is between the last filled and the first empty level there, a defect's included. The smooth cutoff is centred at 570 eV, or 510 eV in HSE06. The cell's edges are free and its angles held, but for the monoclinic phase's own. The polar phase's long axis is a, its polar and spacer layers alternate along b, and its polar axis is c. Space groups are those of the pure oxides. Each phase was tested for a plateau by relaxing its atoms further, towards 0.001 eV/Å, and then its cell if they moved, and any fall of over 0.5 meV per formula unit was kept. The cations are in one fixed quasi-random arrangement. The 4f shell of Nd is held in the core. Coordinations are Hoppe's effective ones, with their weighted bond lengths. PET-MAD tried each compensating vacancy or guest anion on each site in turn, separately in each stress-free phase. With several such vacancies that reaches only a few of their arrangements, so a phase's lowest one may lie several to tens of meV per formula unit under the one that is given. The search for the tetragonal phase leans against forms in which Hf and Zr lose their eighth bond, and of two searches for a sevenfold phase, one that keeps it whole is preferred to one that half collapses. Two cells' levels are lined up by the mean electrostatic potential at their O atoms. There is no vibrational, surface or interface energy.", "known_errors": ["The checks against measurements give mean differences, for r²SCAN+rVV10 unless another method is named. Our marks were set beforehand. A value's is in brackets, and changes between compositions or stresses have to be within 50% of their size, with 80% going the right way.", "The polar phase's lattice constants, against measured ones of HfO2 with Ce, Y or Zr and of ZrO2: 0.6% off on 16 values (mark 1%). This met our marks.", "The HSE06 gap, against a film of Hf0.5Zr0.5O2: 6% too high on 1 value (mark 10%). This met our marks.", "The tetragonal phase's energy over the monoclinic's at 0 K, against the heats of that change in hot HfO2 and ZrO2: 28% too high on 2 values (mark 30%); the change is 98% off. This missed our marks.", "Whether the dopants with which one lab found a high remanent polarisation (Y, La, Sr, Ba, Nd, Sm and Er) favour polar over monoclinic HfO2, at 6.25%, more than those with a low one (Al, Ga, In, Mg, Co and Ni): 42 of 42 pairs go the right way. This met our marks. The order within either group wasn't tested.", "Which way HfO2's phases move with more Y, Sr, Ba, Mg or Ce, against experiment: 5 of 6 go the right way. This met our marks. The wrong one is Mg's.", "Other dopants weren't checked, nor the effects of vacancies or strain.", "VASP's r²SCAN+rVV10 differs by 6% on 23 energies (of 36 meV per formula unit on average).", "In undoped crystals, on 33 energies (of 47 meV per formula unit on average), the differences from the RPA are 6% for r²SCAN+rVV10, 33% for r²SCAN, 13% for PBEsol, 35% for LDA and 50% for HSE06.", "A doped cell's stress-free phases are searched twice, the second time harder. So a lower form may remain.", "Another quasi-random arrangement of the dopants changed 84 energies between phases by 24% on average, and 28 meV per formula unit at most."], "doubts": ["Some of these results are doubtful; see the notes after them."], "energy_over_the_monoclinic_phase_meV_per_formula_unit": {"antipolar orthorhombic (Pbca)": {"r²SCAN+rVV10": -14.1, "r²SCAN": 2.3, "PBEsol": 0.4, "HSE06": 14.8, "methods_agree_on_the_sign": "no among these, but there is no value in LDA"}, "tetragonal (P4₂/nmc)": {"r²SCAN+rVV10": -98.3, "r²SCAN": -78.1, "PBEsol": -78.4, "LDA": -108.4, "HSE06": -68.3, "methods_agree_on_the_sign": "yes"}}, "lowest_of_these": {"r²SCAN+rVV10": "tetragonal", "r²SCAN": "tetragonal", "PBEsol": "tetragonal", "LDA": "tetragonal", "HSE06": "tetragonal"}, "r²SCAN+rVV10_over_the_polar_phase_in_two_other_quasi_random_arrangements_searched_once_meV_per_formula_unit": ["no polar phase was found", {"monoclinic": 8.1, "antipolar": -34.7, "tetragonal": -100.8}], "phases": {"polar orthorhombic (Pca2₁)": {"search": "PET-MAD relaxed 515 starts, of which 111 kept this phase, and r²SCAN+rVV10 refined 4.", "not_found": "In r²SCAN+rVV10 it relaxed to a structure nearer to the tetragonal phase. It ended 0.31 Å rms from the pure tetragonal phase, with 3 atoms over 0.7 Å from its sites, and 20% of the way to the polar phase. That end lies at -53.2 meV per formula unit from the monoclinic phase."}, "monoclinic (P2₁/c)": {"search": "PET-MAD relaxed 435 starts, of which 173 kept this phase, and r²SCAN+rVV10 refined 18.", "r²SCAN+rVV10": {"a_b_c_A": [5.348, 5.218, 5.275], "angles_deg": [90.0, 90.0, 97.2], "volume_per_cation_site_A3": 36.52, "by_element": {"Nd": {"coordination": 6.6, "bond_A": 2.363, "bader_charge_e": 2.2}, "Zr": {"coordination": 6.3, "bond_A": 2.134, "bader_charge_e": 2.67}, "O": {"coordination": 3.2, "bond_A": 2.156, "bader_charge_e": -1.35}}}, "r²SCAN": {"a_b_c_A": [5.375, 5.241, 5.285], "angles_deg": [90.0, 90.0, 97.5]}, "PBEsol": {"a_b_c_A": [5.34, 5.218, 5.262], "angles_deg": [90.0, 90.0, 97.7]}, "LDA": {"a_b_c_A": [5.285, 5.173, 5.223], "angles_deg": [90.0, 90.0, 97.5]}, "gap_eV": {"r²SCAN+rVV10": 4.23, "r²SCAN": 4.25, "PBEsol": 3.77, "LDA": 3.74, "HSE06": 5.34}, "lowest_sites_found": [{"what": "anion vacancy", "bonded_sites": ["Nd", "Zr", "Zr"], "nearest_dopant_A": 2.1, "nearest_vacancy_A": 2.9}, {"what": "anion vacancy", "bonded_sites": ["Nd", "Zr", "Zr"], "nearest_dopant_A": 2.2, "nearest_vacancy_A": 2.9}, {"what": "anion vacancy", "bonded_sites": ["Nd", "Zr", "Zr"], "nearest_dopant_A": 2.2, "nearest_vacancy_A": 6.4}]}, "antipolar orthorhombic (Pbca)": {"search": "PET-MAD relaxed 491 starts, of which 204 kept this phase, and r²SCAN+rVV10 refined 5.", "r²SCAN+rVV10": {"a_b_c_A": [5.273, 5.161, 5.181], "volume_per_cation_site_A3": 35.25, "by_element": {"Nd": {"coordination": 7.1, "bond_A": 2.395, "bader_charge_e": 2.21}, "Zr": {"coordination": 6.5, "bond_A": 2.143, "bader_charge_e": 2.67}, "O": {"coordination": 3.3, "bond_A": 2.166, "bader_charge_e": -1.36}}}, "r²SCAN": {"a_b_c_A": [5.291, 5.173, 5.199]}, "PBEsol": {"a_b_c_A": [5.259, 5.149, 5.169]}, "gap_eV": {"r²SCAN+rVV10": 4.04, "r²SCAN": 4.06, "PBEsol": 3.56, "HSE06": 5.16}, "lowest_sites_found": [{"what": "anion vacancy", "bonded_sites": ["Nd", "Nd", "Zr"], "nearest_dopant_A": 2.1, "nearest_vacancy_A": 5.4}, {"what": "anion vacancy", "bonded_sites": ["Zr", "Zr", "Zr"], "nearest_dopant_A": 3.6, "nearest_vacancy_A": 4.7}, {"what": "anion vacancy", "bonded_sites": ["Zr", "Zr", "Zr"], "nearest_dopant_A": 3.7, "nearest_vacancy_A": 4.7}]}, "tetragonal (P4₂/nmc)": {"search": "PET-MAD relaxed 371 starts, of which 195 kept this phase, and r²SCAN+rVV10 refined 17.", "r²SCAN+rVV10": {"a_b_c_A": [5.199, 5.18, 5.188], "volume_per_cation_site_A3": 34.93, "by_element": {"Nd": {"coordination": 7.4, "bond_A": 2.406, "bader_charge_e": 2.22}, "Zr": {"coordination": 6.6, "bond_A": 2.151, "bader_charge_e": 2.68}, "O": {"coordination": 3.4, "bond_A": 2.177, "bader_charge_e": -1.36}}, "rms_shift_from_the_pure_phase_A": 0.38, "share_of_Hf_and_Zr_with_eight_bonds_of_those_that_vacancies_allow": 0.43}, "r²SCAN": {"a_b_c_A": [5.216, 5.192, 5.202]}, "PBEsol": {"a_b_c_A": [5.18, 5.164, 5.172]}, "LDA": {"a_b_c_A": [5.134, 5.124, 5.131]}, "gap_eV": {"r²SCAN+rVV10": 4.12, "r²SCAN": 4.15, "PBEsol": 3.63, "LDA": 3.6, "HSE06": 5.26}, "note": "It's nearer to the cubic phase than to the tetragonal one, and that shift is from the cubic one.", "lowest_sites_found": [{"what": "anion vacancy", "bonded_sites": ["Nd", "Zr", "Zr", "Zr"], "nearest_dopant_A": 2.2, "nearest_vacancy_A": 3.7}, {"what": "anion vacancy", "bonded_sites": ["Zr", "Zr", "Zr", "Zr"], "nearest_dopant_A": 4.3, "nearest_vacancy_A": 5.8}, {"what": "anion vacancy", "bonded_sites": ["Nd", "Zr", "Zr", "Zr"], "nearest_dopant_A": 2.2, "nearest_vacancy_A": 3.7}]}, "non-polar orthorhombic (Pbcn)": {"search": "PET-MAD relaxed 507 starts, of which 0 kept this phase, and r²SCAN+rVV10 refined 2.", "not_found": "In r²SCAN+rVV10 it relaxed to a structure nearer to the cubic phase. It ended 0.34 Å rms from the pure cubic phase, with 4 atoms over 0.7 Å from its sites, and 18% of the way to the antipolar phase. That end lies at -72.8 meV per formula unit from the monoclinic phase."}}, "r²SCAN+rVV10_structure_of_the_polar_start's_end": {"cell_A": [[10.422, 0.0, 0.0], [0.0, 10.369, 0.0], [0.0, 0.0, 10.383]], "fractional_positions": {"Nd": "0.0104 0.0257 0.0188; 0.2407 0.4995 0.2671; 0.5097 0.2480 0.2579; 0.5016 0.4952 0.5284; 0.5067 0.7479 0.7679; 0.7570 0.4990 0.2741", "Zr": "0.0202 0.9961 0.4956; 0.0119 0.2493 0.2753; 0.9992 0.2293 0.7377; 0.0098 0.5255 0.0084; 0.9991 0.4942 0.5229; 0.0131 0.7572 0.2594; 0.0132 0.7407 0.7505; 0.2659 0.9959 0.2567; 0.2534 0.9996 0.7563; 0.2695 0.2492 0.0006; 0.2660 0.2432 0.5017; 0.2539 0.4949 0.7745; 0.2530 0.7614 0.0080; 0.2484 0.7442 0.5176; 0.5113 0.9930 0.0180; 0.5000 0.9963 0.5036; 0.4888 0.2409 0.7537; 0.4897 0.5103 0.0256; 0.5016 0.7390 0.2706; 0.7466 0.9838 0.2694; 0.7404 0.0075 0.7448; 0.7492 0.2368 0.0035; 0.7662 0.2318 0.4976; 0.7589 0.5062 0.7701; 0.7455 0.7432 0.0316; 0.7533 0.7487 0.5180", "O": "0.1537 0.1571 0.1404; 0.1247 0.1152 0.3788; 0.1369 0.1298 0.6258; 0.1230 0.1454 0.8704; 0.0352 0.4145 0.1724; 0.1290 0.3633 0.4228; 0.0978 0.3906 0.6860; 0.1560 0.3988 0.9423; 0.1321 0.6492 0.1196; 0.0982 0.6291 0.3847; 0.1312 0.6284 0.6259; 0.1234 0.6250 0.8712; 0.1206 0.8907 0.1541; 0.1561 0.8734 0.3909; 0.1065 0.8815 0.6367; 0.1340 0.8763 0.8834; 0.3941 0.1097 0.1216; 0.3675 0.1199 0.3849; 0.3918 0.1125 0.6292; 0.3609 0.1333 0.8701; 0.3777 0.3684 0.3926; 0.3489 0.3535 0.6472; 0.4058 0.3809 0.8834; 0.3897 0.6246 0.1503; 0.3636 0.6427 0.4004; 0.3671 0.6148 0.6597; 0.3649 0.6277 0.9110; 0.3642 0.8690 0.1299; 0.4059 0.8874 0.3701; 0.3542 0.8742 0.6263; 0.3866 0.8945 0.8871; 0.6584 0.1061 0.1316; 0.6296 0.1026 0.3929; 0.6408 0.1460 0.6396; 0.6085 0.1393 0.8906; 0.3678 0.3719 0.1249; 0.6435 0.3561 0.4131; 0.6114 0.3916 0.7196; 0.6354 0.3716 0.0948; 0.6274 0.6283 0.1389; 0.6160 0.6278 0.3883; 0.6575 0.6325 0.6419; 0.6340 0.6003 0.9010; 0.6079 0.8700 0.1440; 0.6513 0.8615 0.3880; 0.6145 0.8956 0.6307; 0.6707 0.8849 0.8973; 0.8925 0.1929 0.1238; 0.8764 0.1139 0.3673; 0.8904 0.0998 0.6182; 0.8611 0.1239 0.8657; 0.8927 0.3592 0.3940; 0.8559 0.3514 0.6414; 0.8581 0.4021 0.9211; 0.8861 0.6364 0.1497; 0.8633 0.6148 0.4299; 0.9023 0.5960 0.6701; 0.8858 0.6798 0.9045; 0.8606 0.8859 0.1327; 0.9002 0.8670 0.3947; 0.8536 0.8525 0.6751"}}, "notes_on_the_results": {"doubts": ["In LDA, the antipolar phase relaxed to a structure nearer to the cubic phase. It ended 0.36 Å rms from the pure cubic phase, with 5 atoms over 0.7 Å from its sites, and 19% of the way to the polar phase.", "The cell that is listed as tetragonal is so only on average. It has distorted with the cell's own period, and only 43% of the Hf and Zr that could have eight bonds keep them. An undistorted tetragonal phase would lie higher."]}, "run_times": ["one phase's search with PET-MAD, and its r²SCAN+rVV10 relaxations in our DFT code, 20 runs (93 atoms): 1,383 to 9,354 s each on 8 vCPUs (AMD EPYC).", "tighter r²SCAN+rVV10 relaxations of the phases in our DFT code, 10 runs (93 atoms): 51 to 121 s each on 8 vCPUs (AMD EPYC, Intel Xeon).", "r²SCAN+rVV10 single points in our DFT code, with a search for lower electronic states and Bader charges (93 atoms): 1,270 s on 16 vCPUs (Intel Xeon).", "the phases, bands and saddle relaxed again in r²SCAN, in our DFT code, with steps from PET-MAD (93 atoms): 360 s on 8 vCPUs (Intel Xeon).", "tighter r²SCAN relaxations of the phases in our DFT code (93 atoms): 346 s on 8 vCPUs (Intel Xeon).", "r²SCAN single points in our DFT code, with a search for lower electronic states (93 atoms): 121 s on 16 vCPUs (AMD EPYC).", "the phases, bands and saddle relaxed again in PBEsol, in our DFT code, with steps from PET-MAD (93 atoms): 180 s on 8 vCPUs (Intel Xeon).", "tighter PBEsol relaxations of the phases in our DFT code (93 atoms): 220 s on 8 vCPUs (Intel Xeon).", "PBEsol single points in our DFT code, with a search for lower electronic states (93 atoms): 70 s on 16 vCPUs (AMD EPYC).", "the phases, bands and saddle relaxed again in LDA, in our DFT code, with steps from PET-MAD (93 atoms): 578 s on 8 vCPUs (Intel Xeon).", "tighter LDA relaxations of the phases in our DFT code (93 atoms): 112 s on 8 vCPUs (Intel Xeon).", "LDA single points in our DFT code, with a search for lower electronic states (93 atoms): 68 s on 16 vCPUs (AMD EPYC).", "HSE06 single points in our DFT code, with a search for lower electronic states (93 atoms): 1,924 s on 16 vCPUs (Intel Xeon).", "r²SCAN+rVV10 single points in our DFT code, with a search for lower electronic states (93 atoms): 215 s on 16 vCPUs (Intel Xeon)."]}